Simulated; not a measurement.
{"formula": "Mg3As2", "space_group": "Ia-3", "property": "Bader charges", "method": {"name": "r²SCAN, with Bader's analysis of the density", "program": "our DFT code", "known_error": "In our tests on over 100 crystals, our DFT code's and VASP's mean charges of an element differed by 0.01 e in the median, and by about 0.3 e at most, in perchlorates, where our DFT code's match a calculation with all the electrons."}, "notes": ["A Bader charge is not an oxidation state: in a salt it's usually smaller, and in an alloy it also counts how the atoms share the space.", "Our own script averages the atoms' charges, and gives any maximum of the density on a bond between two like atoms of a non-metal or metalloid to those atoms.", "The remaining notes are on the crystal's structure and ground state.", "The gap in r²SCAN is typically 20 to 30% too narrow, by our tests."], "values": {"mean_charges_e": {"Mg": 1.61, "As": -2.42}, "mean_basin_volumes_Å3": {"Mg": 7.1, "As": 48.4}}, "structure": {"cell": {"a": 12.362}, "sites": [["Mg", "48e", 0.105, 0.1357, 0.6295], ["As", "8a", 0, 0, 0], ["As", "24d", 0.2722, 0, 0.25]], "relaxed_in": "r²SCAN", "starting_structure": "a calculated one from the Materials Project"}, "ground_state": {"method": "r²SCAN", "program": "our DFT code", "energy_above_hull_meV_per_atom": 0, "magnetic_order": "none"}, "run_times": {"this_property": ["Our DFT code, r²SCAN single point with Bader charges (40 atoms, 4×4×4 k-mesh): 28 s on 16 vCPUs (AMD EPYC)."]}}